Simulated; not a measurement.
{"formula": "Hg3AsS4Br", "space_group": "P6_3mc", "property": "large polarons", "method": {"name": "r²SCAN, by Fröhlich's model and Feynman's solution of it, from the band masses, the Born charges and the vibrations at Γ", "program": "dft", "known_error": "In our tests on six simple semiconductors and halides, the electrons' coupling lay within 20% of the value that follows from measurements in five (listed by Devreese, arXiv:cond-mat/0004497) and was half of it in CuCl (whose measured phonon we took from memory), and holes, edges of d or f bands and compounds of Pb, Bi or Po weren't tested."}, "notes": ["Spin–orbit coupling is left out. Where an edge is made of the levels of Hg or As or Br, other than s levels, it can change that carrier's mass severalfold, and the other values change with the mass.", "Masses are in electron masses, at the polar phonons' energy from each band edge, and α is the Fröhlich coupling. The model leaves out short-range forces, which can trap a carrier whatever its α.", "Here k is in the reciprocal vectors of the cell that is given.", "The remaining notes are on the crystal's structure and ground state.", "The gap in r²SCAN is typically 20 to 30% too narrow, by our tests."], "caution": "Some of these results are doubtful; see the notes after them.", "structure": {"cell": {"a": 7.505, "c": 9.626}, "sites": [["Hg", "6c", 0.496, 0.504, 0], ["As", "2a", 0, 0, 0.0128], ["S", "2b", "1/3", "2/3", 0.1328], ["S", "6c", 0.1492, 0.8508, 0.3874], ["Br", "2b", "1/3", "2/3", 0.7174]], "relaxed_in": "r²SCAN", "starting_structure": "a measured one from the Crystallography Open Database"}, "values": {"electron_frohlich_coupling": null, "electron_polaron_binding_meV": null, "electron_polaron_mass_m_e": null, "hole_frohlich_coupling": null, "hole_polaron_binding_meV": null, "hole_polaron_mass_m_e": null, "mean_longitudinal_polar_phonon_meV": null}, "ground_state": {"method": "r²SCAN", "program": "dft", "energy_above_hull_meV_per_atom": 8, "magnetic_order": "none"}, "notes_on_the_results": {"notes": ["A polar vibration is so soft that the coupling depends on small errors in the forces. The lowest polar one lies at 26 cm⁻¹, and its kinetic energy is 97% Hg. Adding (2.5 meV)² to the square of each vibration's energy changes the coupling by more than our limit of 8%.", "ε∞ is 6.56 and ε₀ is 15.8, and 1/ε∞ − 1/ε₀, as a mean over directions, is 0.0887. The longitudinal polar modes that screen most lie between 9 and 41 meV. One mean stands for them only roughly. Of all this, only ε∞ counts as a value.", "Electrons, at a point near k = (0, 0, 0.13): the conductivity mass is 0.35, and α uses ⟨√m⟩² = 0.42. Summed over the polar modes, α is 1.80, and with a mean phonon of 16 meV the length √(ħ/2mω) is 23.7 Å. The polaron is bound by 29.9 meV, and its mass is 0.54. With the band's anisotropy, the coupling is taken to add to the polaron's mass as α = 2.20 would in a round band. By direction and band, the masses run from about 0.24 to 1.9 or more, so one mass stands for them only roughly. None of these numbers for the electrons counts as a value, since they rest on that soft vibration.", "Holes, at a point near k = (0.28, 0.17, 0): the conductivity mass is 1.2, and α uses ⟨√m⟩² = 2.7. Summed over the polar modes, α is 4.33, and with a mean phonon of 17 meV the length √(ħ/2mω) is 9.2 Å. The polaron is bound by 77.7 meV, and its mass is 5.4. With the band's anisotropy, the coupling is taken to add to the polaron's mass as α = 5.29 would in a round band. By direction and band, the masses run from about 0.72 to 39 or more, so one mass stands for them only roughly. None of these numbers for the holes counts as a value, since they rest on that soft vibration, and since in some directions their band turns back short of the energy at which its mass is fitted, which can make the conductivity mass several times too light."]}, "run_times": {"this_property": ["r²SCAN DFPT Γ-point phonons, permittivity and Born charges with their ground state (18 atoms, 48 k-points, further k-points of its own for the field's response): 91 s on 16 vCPUs (AMD EPYC).", "r²SCAN single point with band energies, 2 runs (18 atoms, 3×3×3 k-mesh): 12 s (bands at 43 k-points) and 49 s (bands at 197 k-points) on 16 vCPUs.", "r²SCAN single point with band energies, 2 runs (18 atoms, 3×3×3 k-mesh, bands at 1 k-point): 10 s each on 4 vCPUs (AMD EPYC).", "Together these used 42 vCPU-minutes."]}}